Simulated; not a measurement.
{"formula": "WMoS4", "space_group": "P-3m1", "property": "point defect", "of": {"defect": "Nb on Mo's site"}, "method": {"name": "HSE06 supercell at one k-point, with the atoms held where r²SCAN+rVV10 left them after a search in PBEsol, and corrected for its size", "program": "VASP 6.6.1, with our DFT code for the band gap and the permittivities, and pydefect 0.10.1 for the correction", "known_error": "Only two deep acceptors' levels were checked, which were 0.06 and 0.13 eV deeper than measured."}, "notes": ["Charges from +1 to −1 were calculated, in a supercell of 108 atoms whose images lie 9.5 Å apart. There, at one mean-value k-point, away from Γ, VASP relaxed eight defect structures with PBEsol, and then, with r²SCAN+rVV10, the best at each charge that the defect held. A relaxation stops, often at its first step in the second functional, once it is predicted to gain under 4 meV more in the first or 8 meV in the second, and that gain is counted. One that runs out of steps may have up to 50 meV left. The size correction (after Kumagai and Oba) uses a static permittivity of 5.6 to 14.0 by axis.", "Where Nb has a partly filled d or f shell, its levels are less sure, since its structures and spins are r²SCAN's, and a hybrid too can misplace such a shell.", "Only the nearest neighbours are listed, so longer bonds may be left out."], "caution": "Some of these results are doubtful; see the notes after them.", "structure": {"cell": {"a": 3.172, "c": 24.925}, "sites": [["W", "2d", "1/3", "2/3", 0.1253], ["Mo", "2d", "1/3", "2/3", 0.6247], ["S", "2d", "1/3", "2/3", 0.3128], ["S", "2d", "1/3", "2/3", 0.4377], ["S", "2d", "1/3", "2/3", 0.8121], ["S", "2d", "1/3", "2/3", 0.9374]], "relaxed_in": "r²SCAN+rVV10", "starting_structure": "a calculated one from the Alexandria database"}, "values": {"host_band_gap_eV": 1.35, "stable_charges": [0, -1], "further_charges_may_be_stable": true, "transition_levels": [{"charges": "0/-1", "above_valence_band_eV": null, "below_conduction_band_eV": null}]}, "ground_state": {"method": "r²SCAN+rVV10", "program": "our DFT code", "energy_above_hull_meV_per_atom": 0, "magnetic_order": "none"}, "notes_on_the_results": {"notes": ["VASP then ran HSE06 on three of the defect's structures and on the perfect cell, with the atoms held. Those are the states that were stable in r²SCAN or might become so, and the hybrid hasn't tested any other charge. The valence-band top is the perfect cell's highest level, moved by r²SCAN's step from its k-point to the true top, and the gap of 1.3 eV is HSE06's by our DFT code. These values leave out spin–orbit coupling, which narrows the ground state's gap by 0.02 eV.", "A carrier is widely spread in the hybrid. In so small a cell its exchange with itself and the size correction then make its level too deep, so that isn't settled. In our tests such acceptors came out 0.15 to 0.35 eV deeper than measured.", "A charge of +1 isn't counted, since its last carriers are probably the band's own, which only so small a cell holds near the defect.", "As the Fermi level rises through the gap, the defect's charge seems to go from +1 to 0, then −1. (+1/0) isn't settled, and came out 0.00 eV above the valence-band top and 1.35 eV below the conduction-band bottom. (0/−1) isn't settled, and came out 0.14 eV above the valence-band top and 1.21 eV below the conduction-band bottom.", "Counting from the valence-band top, the study from r²SCAN+rVV10's energies, in the same gap, has (0/−1) shallow, about 0.097 eV from the valence-band top by a hydrogen-like model.", "At a charge of +1, it has 6 S at 2.45 Å, where Mo had 6 S at 2.40 Å. At a charge of 0, with one unpaired electron and 67% of the atoms' spin on seven Mo and one Nb, it has 6 S at 2.45 Å, where Mo had 6 S at 2.40 Å. At a charge of −1, it has 6 S at 2.45 Å, where Mo had 6 S at 2.40 Å.", "At a charge of +1 a carrier has a wide orbital, which in so small a cell gains up to 0.07 eV too much by exchange with itself, so it may be bound that much less.", "The remaining notes are on the crystal's structure and ground state.", "The crystal's relaxation moved far from the starting structure.", "At its size, the gap in r²SCAN+rVV10 is typically 20 to 40% too narrow, by our tests, and can be under half the real one."]}, "run_times": {"this_property": ["Our DFT code, r²SCAN single point, 2 runs (12 atoms): 4 s (49 k-points) and 21 s (225 k-points) on 4 vCPUs.", "Our DFT code, r²SCAN single point with band energies (12 atoms, 144 k-points, bands at 122 k-points): 8 s on 16 vCPUs (AMD EPYC).", "Our DFT code, r²SCAN single point with band energies, 3 runs (12 atoms, 144 k-points): from 6 s (bands at 21 k-points) to 20 s (bands at 17 k-points) on 4 vCPUs, summing to 34 s.", "Our DFT code, HSE06 single point with band energies (12 atoms, 144 k-points, bands at 1 k-point): 1.9 min on 16 vCPUs (AMD EPYC).", "Our DFT code, HSE06 single point (12 atoms, 144 k-points): 61 s on 16 vCPUs (AMD EPYC).", "Our DFT code, r²SCAN DFPT Γ-point phonons, permittivity and Born charges with their ground state (12 atoms, 144 k-points, further k-points of its own for the field's response): 44 s on 16 vCPUs (AMD EPYC).", "pydefect, finite-size charge corrections, 10 runs: 2 to 4 s each on 4 vCPUs, summing to 29 s.", "Its runs, timed or not, include those on the perfect crystal, and the semilocal search for the defect's structures."]}}